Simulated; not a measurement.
{"material": "Au(111) on Ca-ended CaZrO₃(010) (orthorhombic perovskite structure)", "family": "metal films on oxides and halides", "design": {"metal": "Au(111)", "substrate": "CaZrO3(010):Ca"}, "interface": "Au(111) on Ca-ended CaZrO₃(010) (orthorhombic perovskite structure)", "metal_structure": "fcc", "model": "A clean film on a clean face, at 0 K. It is strained to a common cell with at least six of its atoms to a layer, and never to a smaller one or a multiple of that, even where the two lattices match, so it usually meets the face at many different sites. The work of adhesion is the work to part them, or twice the metal's surface energy if that is less. The contact angle follows from it by the Young–Dupré equation.", "method": "r²SCAN+rVV10 with PAW at 450 eV, in the DFT code. The learned potential PET-MAD searched for the face's reconstruction and the film's placing, and DFT relaxed the lowest that it found, with the ceramic's lower half held and the film's outer layers rigid. There is no dipole correction. Each material's crystal and surface energy, and an insulator's band edges, were calculated once beforehand, and aren't among this design's timed runs.", "check_against_measurements": {"summary": "The work of adhesion was compared with published wetting, mostly read at second hand (Harding 1970, Ogino 1973, Li 1992, Gladkikh 2015, and others). Nearly all is of liquid drops, whose works were divided by 0.78, the median ratio of the liquids' measured tensions to the calculated surface energies. On 46 pairs, changes were 0.73 J/m² off, against 0.84 for predicting none, but changes of substrate alone were no better than predicting none, and Fe, Co and Ni on silica came out about 1 J/m² too low. So the least change is supported only for a change of metal. A single contact angle, fitted to all pairs, does better, at 0.60. Pairs that reacted in the laboratory were left out, though some are allowed here, such as Ti on MgO. The angle was not scored, and the height and the barrier are unchecked. Three pairs that were found later, on Y₂O₃ and BaTiO₃, were missed by 0.4 to 0.6 J/m², and leave those figures nearly as they are. Only 16 of the listed crystals were compared, so the rest are unchecked, as are films of Sb, Bi and compounds.", "properties": {"work of adhesion": {"bar": "missed, with an error in a change of 0.73 J/m² where at most 0.45 was allowed, and 73% of signs right where 80% were needed", "least_change_taken_as_resolved": "0.8 J/m²"}}, "failed": {"a work of adhesion's change between two substrates": "an error in a change of 0.68 J/m², against a bar of 0.45 and 0.60 for predicting no change"}}, "warnings": ["This face's ending names its highest atoms, or an ionic crystal's highest cation, which needn't make up its whole outer plane."], "work_of_adhesion_J_per_m2": 0.89, "work_to_part_J_per_m2": 0.89, "work_to_part_before_sides_relax_J_per_m2": 1.01, "work_to_part_by_PET_MAD_J_per_m2": 0.56, "given_back_as_sides_relax_J_per_m2": {"film": 0.07, "ceramic": 0.05}, "contact_angle_degrees": 106, "metal_surface_energy_J_per_m2": 1.22, "ceramic_surface_energy_mean_of_both_faces_J_per_m2": 1.48, "first_layer_above_highest_ceramic_atom_angstrom": 2.52, "first_layer_to_nearest_ceramic_atom": {"Au–Ca": {"least_angstrom": 2.93, "mean_angstrom": 3.14, "film_atoms": 13, "film_atoms_near_the_least": 10, "near_means_within_angstrom": 0.35}, "Au–O": {"least_angstrom": 2.34, "mean_angstrom": 3.09, "film_atoms": 13, "film_atoms_near_the_least": 5, "near_means_within_angstrom": 0.35}, "Au–Zr": {"least_angstrom": 4.35, "mean_angstrom": 4.75, "film_atoms": 13, "film_atoms_near_the_least": 5, "near_means_within_angstrom": 0.35}}, "in_the_top_angstrom_of_a_cell_of_the_bare_face": "2 O and 2 Ca", "area_angstrom2": 96.1, "film_principal_strains": [0.0551, -0.0377], "angle_as_laid_between_film_shortest_in_plane_bond_and_face_shortest_repeat_degrees": 8.4, "k_mesh": [3, 2, 1], "electron_barrier_with_HSE06_edges_eV": 2.94, "ceramic_HSE06_gap_on_its_mesh_eV": 5.66, "barrier_range_over_the_middle_atoms_eV": 0.2, "barrier_definition": "The bulk's HSE06 conduction edge, lined up on the electrostatic potential at the slab's middle atoms, less the slab's r²SCAN+rVV10 Fermi level. The range is the span of those atoms' line-ups. That span is between single sites of a thin, relaxed slab, and isn't the mean's error. In 173 test designs the innermost atoms alone moved the mean by at most about 0.25 eV.", "bulk_HSE06_and_r2SCAN_edges_seconds_on_16_CPUs": 69, "crystals": ["CaZrO₃ is indexed in Pnma, with a = 5.755 Å, b = 7.991 Å, c = 5.565 Å, as DFT relaxed it. It started from the Crystallography Open Database's entry 1532747, which PET-MAD relaxed first."], "structure_relaxed_by_PET_MAD": {"cell_angstrom": [[5.565, 5.755, 0.0], [-11.13, 5.755, 0.0], [0.0, 0.0, 35.351]], "elements": ["Ca", "Ca", "Ca", "Ca", "Ca", "Ca", "O", "O", "O", "O", "O", "O", "O", "O", "O", "O", "O", "O", "Zr", "Zr", "Zr", "Zr", "Zr", "Zr", "O", "O", "O", "O", "O", "O", "Ca", "Ca", "Ca", "Ca", "Ca", "Ca", "O", "O", "O", "O", "O", "O", "O", "O", "O", "O", "O", "O", "Zr", "Zr", "Zr", "Zr", "Zr", "Zr", "O", "O", "O", "O", "O", "O", "Ca", "Ca", "Ca", "Ca", "Ca", "Ca", "O", "O", "O", "O", "O", "O", "O", "O", "O", "O", "O", "O", "Zr", "Zr", "Zr", "Zr", "Zr", "Zr", "O", "O", "O", "O", "O", "O", "Ca", "Ca", "Ca", "Ca", "Ca", "Ca", "O", "O", "O", "O", "O", "O", "O", "O", "O", "O", "O", "O", "Zr", "Zr", "Zr", "Zr", "Zr", "Zr", "O", "O", "O", "O", "O", "O", "Au", "Au", "Au", "Au", "Au", "Au", "Au", "Au", "Au", "Au", "Au", "Au", "Au", "Au", "Au", "Au", "Au", "Au", "Au", "Au", "Au", "Au", "Au", "Au", "Au", "Au", "Au", "Au", "Au", "Au", "Au", "Au", "Au", "Au", "Au", "Au", "Au", "Au", "Au", "Au", "Au", "Au", "Au", "Au", "Au", "Au", "Au", "Au", "Au", "Au", "Au", "Au"], "positions_angstrom": [[-2.69, 5.408, 19.818], [-8.261, 5.419, 19.803], [2.822, 5.373, 19.832], [-0.049, 8.305, 19.816], [-5.66, 8.283, 19.814], [-0.074, 2.508, 19.82], [-2.196, 3.175, 19.833], [-2.206, 8.921, 19.872], [-7.817, 8.86, 19.868], [-0.599, 0.253, 19.842], [-0.547, 6.069, 19.85], [-6.104, 6.02, 19.88], [1.757, 6.834, 18.333], [-3.812, 6.833, 18.346], [-9.403, 6.826, 18.335], [-4.511, 3.961, 18.334], [-4.523, 9.704, 18.343], [1.046, 3.964, 18.361], [-2.772, 2.848, 17.942], [-2.782, 8.602, 17.959], [2.763, 2.838, 17.942], [-5.547, 5.725, 17.95], [-5.575, 11.469, 17.951], [0.011, 5.733, 17.946], [-1.693, 4.614, 17.432], [-7.272, 4.619, 17.468], [3.851, 4.589, 17.445], [-1.071, 1.726, 17.43], [-1.07, 7.496, 17.442], [-6.636, 7.485, 17.472], [2.861, 6.048, 15.926], [-2.702, 6.051, 15.92], [-8.283, 6.034, 15.927], [-0.078, 3.173, 15.912], [-5.635, 3.169, 15.918], [-5.637, 8.916, 15.934], [-3.388, 2.62, 15.864], [-3.38, 8.381, 15.878], [2.172, 2.606, 15.871], [-4.96, 5.504, 15.877], [-10.528, 5.481, 15.866], [0.614, 5.498, 15.867], [-1.087, 1.738, 14.322], [-1.088, 7.493, 14.328], [-6.65, 7.495, 14.33], [-1.693, 4.616, 14.324], [-7.257, 4.614, 14.332], [3.863, 4.617, 14.321], [-5.556, 5.757, 13.906], [-11.121, 5.752, 13.906], [0.012, 5.756, 13.904], [-2.791, 2.877, 13.903], [-2.791, 8.633, 13.906], [2.773, 2.874, 13.905], [-4.459, 4.043, 13.393], [-4.455, 9.795, 13.386], [1.106, 4.038, 13.393], [1.673, 6.921, 13.383], [-3.888, 6.918, 13.396], [-9.453, 6.915, 13.39], [-2.859, 5.455, 11.866], [-8.423, 5.455, 11.866], [2.706, 5.455, 11.866], [0.076, 8.333, 11.866], [-5.488, 8.333, 11.866], [0.076, 2.578, 11.866], [-2.178, 3.12, 11.866], [-2.177, 8.875, 11.866], [-7.742, 8.875, 11.866], [4.96, 5.998, 11.866], [-0.605, 5.998, 11.866], [-6.17, 5.998, 11.866], [1.654, 6.937, 10.366], [-3.911, 6.937, 10.366], [-9.476, 6.937, 10.366], [-4.437, 4.059, 10.365], [-4.437, 9.814, 10.365], [1.128, 4.059, 10.365], [-2.78, 2.863, 9.888], [-2.78, 8.618, 9.888], [-8.345, 8.618, 9.888], [-5.567, 5.741, 9.888], [-5.567, 11.496, 9.888], [-0.002, 5.741, 9.888], [-1.666, 4.584, 9.385], [-7.23, 4.584, 9.385], [3.899, 4.584, 9.385], [-1.117, 1.706, 9.384], [-1.117, 7.461, 9.384], [-6.682, 7.461, 9.384], [2.939, 6.009, 7.749], [-2.625, 6.009, 7.749], [-8.19, 6.009, 7.749], [-0.157, 3.131, 7.749], [-5.721, 3.131, 7.749], [-5.721, 8.887, 7.749], [-3.417, 2.656, 7.872], [-3.417, 8.412, 7.872], [2.148, 2.656, 7.872], [-4.93, 5.534, 7.872], [-10.495, 5.534, 7.872], [0.634, 5.534, 7.872], [-1.201, 1.574, 6.319], [-1.201, 7.33, 6.319], [-6.766, 7.33, 6.319], [-1.581, 4.452, 6.319], [-7.146, 4.452, 6.319], [3.983, 4.452, 6.319], [-5.436, 5.768, 5.963], [-11.0, 5.768, 5.963], [0.129, 5.768, 5.963], [-2.911, 2.89, 5.963], [-2.911, 8.645, 5.963], [2.654, 2.89, 5.963], [-4.491, 3.999, 5.5], [-4.492, 9.754, 5.5], [1.073, 3.999, 5.5], [1.71, 6.876, 5.5], [-3.855, 6.876, 5.5], [-9.42, 6.876, 5.5], [-1.64, 4.055, 22.708], [2.637, 7.202, 22.67], [1.443, 4.585, 22.701], [-3.318, 6.328, 22.733], [-4.598, 3.668, 22.671], [-0.347, 6.711, 22.639], [-6.224, 5.945, 22.55], [-2.014, 8.985, 22.562], [-7.896, 8.211, 22.576], [-9.206, 5.527, 22.743], [-4.909, 8.644, 22.762], [-10.885, 7.743, 22.814], [-6.605, 10.888, 22.7], [-0.189, 5.11, 25.093], [-1.462, 2.465, 25.114], [2.849, 5.6, 25.094], [-1.864, 7.354, 25.062], [-3.185, 4.671, 25.12], [1.073, 7.768, 25.094], [-4.878, 6.902, 25.113], [-6.178, 4.258, 25.028], [-6.557, 9.156, 25.082], [-7.793, 6.521, 25.04], [-3.523, 9.582, 25.125], [-9.514, 8.71, 25.137], [-10.82, 6.033, 25.15], [1.261, 6.135, 27.484], [-0.023, 3.479, 27.484], [-1.307, 0.823, 27.484], [-0.451, 8.349, 27.484], [-1.736, 5.693, 27.484], [-3.02, 3.036, 27.484], [-3.448, 7.906, 27.484], [-4.732, 5.25, 27.484], [-5.16, 10.12, 27.484], [-6.444, 7.464, 27.484], [-7.728, 4.807, 27.484], [-8.156, 9.677, 27.484], [-9.44, 7.021, 27.484], [-1.593, 4.069, 29.851], [2.688, 7.168, 29.851], [1.404, 4.512, 29.851], [-3.305, 6.283, 29.851], [-4.589, 3.627, 29.851], [-0.309, 6.726, 29.851], [-6.301, 5.84, 29.851], [-2.021, 8.939, 29.851], [-8.014, 8.054, 29.851], [-9.298, 5.398, 29.851], [-5.017, 8.497, 29.851], [-11.01, 7.611, 29.851], [-6.729, 10.71, 29.851]]}, "structure_relaxed_by_DFT": {"cell_angstrom": [[5.565, 5.755, 0.0], [-11.13, 5.755, 0.0], [0.0, 0.0, 35.351]], "elements": ["Ca", "Ca", "Ca", "Ca", "Ca", "Ca", "O", "O", "O", "O", "O", "O", "O", "O", "O", "O", "O", "O", "Zr", "Zr", "Zr", "Zr", "Zr", "Zr", "O", "O", "O", "O", "O", "O", "Ca", "Ca", "Ca", "Ca", "Ca", "Ca", "O", "O", "O", "O", "O", "O", "O", "O", "O", "O", "O", "O", "Zr", "Zr", "Zr", "Zr", "Zr", "Zr", "O", "O", "O", "O", "O", "O", "Ca", "Ca", "Ca", "Ca", "Ca", "Ca", "O", "O", "O", "O", "O", "O", "O", "O", "O", "O", "O", "O", "Zr", "Zr", "Zr", "Zr", "Zr", "Zr", "O", "O", "O", "O", "O", "O", "Ca", "Ca", "Ca", "Ca", "Ca", "Ca", "O", "O", "O", "O", "O", "O", "O", "O", "O", "O", "O", "O", "Zr", "Zr", "Zr", "Zr", "Zr", "Zr", "O", "O", "O", "O", "O", "O", "Au", "Au", "Au", "Au", "Au", "Au", "Au", "Au", "Au", "Au", "Au", "Au", "Au", "Au", "Au", "Au", "Au", "Au", "Au", "Au", "Au", "Au", "Au", "Au", "Au", "Au", "Au", "Au", "Au", "Au", "Au", "Au", "Au", "Au", "Au", "Au", "Au", "Au", "Au", "Au", "Au", "Au", "Au", "Au", "Au", "Au", "Au", "Au", "Au", "Au", "Au", "Au"], "positions_angstrom": [[-2.702, 5.432, 19.692], [-8.285, 5.426, 19.667], [2.789, 5.38, 19.706], [0.002, 8.328, 19.67], [-5.624, 8.301, 19.676], [-0.036, 2.508, 19.711], [-2.14, 3.221, 19.792], [-2.157, 8.943, 19.841], [-7.799, 8.844, 19.849], [-0.631, 0.237, 19.817], [-0.552, 6.11, 19.823], [-6.124, 6.038, 19.851], [1.73, 6.912, 18.322], [-3.851, 6.918, 18.342], [-9.448, 6.898, 18.335], [-4.457, 4.046, 18.312], [-4.465, 9.783, 18.338], [1.081, 4.029, 18.348], [-2.747, 2.878, 17.893], [-2.766, 8.626, 17.892], [2.762, 2.855, 17.876], [-5.543, 5.752, 17.882], [-5.581, 11.487, 17.902], [0.015, 5.76, 17.888], [-1.709, 4.688, 17.414], [-7.289, 4.685, 17.46], [3.825, 4.639, 17.445], [-1.038, 1.781, 17.421], [-1.031, 7.565, 17.433], [-6.611, 7.547, 17.462], [2.859, 6.07, 15.856], [-2.708, 6.062, 15.832], [-8.298, 6.042, 15.842], [-0.068, 3.19, 15.836], [-5.606, 3.182, 15.836], [-5.625, 8.931, 15.85], [-3.36, 2.648, 15.858], [-3.366, 8.401, 15.875], [2.18, 2.618, 15.868], [-4.966, 5.528, 15.87], [-10.545, 5.496, 15.864], [0.613, 5.524, 15.864], [-1.088, 1.729, 14.321], [-1.09, 7.484, 14.326], [-6.657, 7.484, 14.33], [-1.68, 4.608, 14.32], [-7.248, 4.605, 14.332], [3.872, 4.604, 14.328], [-5.565, 5.759, 13.867], [-11.13, 5.753, 13.872], [0.009, 5.759, 13.869], [-2.778, 2.879, 13.869], [-2.779, 8.635, 13.87], [2.783, 2.876, 13.869], [-4.477, 4.019, 13.427], [-4.473, 9.768, 13.42], [1.09, 4.013, 13.424], [1.696, 6.898, 13.414], [-3.867, 6.894, 13.428], [-9.431, 6.888, 13.425], [-2.859, 5.455, 11.866], [-8.423, 5.455, 11.866], [2.706, 5.455, 11.866], [0.076, 8.333, 11.866], [-5.488, 8.333, 11.866], [0.076, 2.578, 11.866], [-2.178, 3.12, 11.866], [-2.177, 8.875, 11.866], [-7.742, 8.875, 11.866], [4.96, 5.998, 11.866], [-0.605, 5.998, 11.866], [-6.17, 5.998, 11.866], [1.654, 6.937, 10.366], [-3.911, 6.937, 10.366], [-9.476, 6.937, 10.366], [-4.437, 4.059, 10.365], [-4.437, 9.814, 10.365], [1.128, 4.059, 10.365], [-2.78, 2.863, 9.888], [-2.78, 8.618, 9.888], [-8.345, 8.618, 9.888], [-5.567, 5.741, 9.888], [-5.567, 11.496, 9.888], [-0.002, 5.741, 9.888], [-1.666, 4.584, 9.385], [-7.23, 4.584, 9.385], [3.899, 4.584, 9.385], [-1.117, 1.706, 9.384], [-1.117, 7.461, 9.384], [-6.682, 7.461, 9.384], [2.939, 6.009, 7.749], [-2.625, 6.009, 7.749], [-8.19, 6.009, 7.749], [-0.157, 3.131, 7.749], [-5.721, 3.131, 7.749], [-5.721, 8.887, 7.749], [-3.417, 2.656, 7.872], [-3.417, 8.412, 7.872], [2.148, 2.656, 7.872], [-4.93, 5.534, 7.872], [-10.495, 5.534, 7.872], [0.634, 5.534, 7.872], [-1.201, 1.574, 6.319], [-1.201, 7.33, 6.319], [-6.766, 7.33, 6.319], [-1.581, 4.452, 6.319], [-7.146, 4.452, 6.319], [3.983, 4.452, 6.319], [-5.436, 5.768, 5.963], [-11.0, 5.768, 5.963], [0.129, 5.768, 5.963], [-2.911, 2.89, 5.963], [-2.911, 8.645, 5.963], [2.654, 2.89, 5.963], [-4.491, 3.999, 5.5], [-4.492, 9.754, 5.5], [1.073, 3.999, 5.5], [1.71, 6.876, 5.5], [-3.855, 6.876, 5.5], [-9.42, 6.876, 5.5], [-1.701, 3.985, 22.394], [2.56, 7.157, 22.366], [1.429, 4.579, 22.418], [-3.335, 6.325, 22.475], [-4.595, 3.66, 22.399], [-0.422, 6.62, 22.262], [-6.187, 5.966, 22.192], [-2.008, 8.979, 22.212], [-7.868, 8.262, 22.18], [-9.175, 5.558, 22.494], [-4.865, 8.687, 22.504], [-10.832, 7.78, 22.581], [-6.517, 10.978, 22.33], [-0.223, 5.084, 24.728], [-1.496, 2.435, 24.758], [2.838, 5.6, 24.728], [-1.852, 7.358, 24.686], [-3.2, 4.657, 24.777], [1.023, 7.744, 24.729], [-4.89, 6.914, 24.762], [-6.198, 4.274, 24.649], [-6.576, 9.182, 24.684], [-7.751, 6.57, 24.653], [-3.49, 9.596, 24.78], [-9.486, 8.725, 24.8], [-10.83, 6.021, 24.806], [1.215, 6.124, 27.063], [-0.069, 3.468, 27.063], [-1.353, 0.811, 27.063], [-0.497, 8.338, 27.063], [-1.782, 5.681, 27.063], [-3.066, 3.025, 27.063], [-3.494, 7.895, 27.063], [-4.778, 5.239, 27.063], [-5.206, 10.108, 27.063], [-6.49, 7.452, 27.063], [-7.774, 4.796, 27.063], [-8.202, 9.666, 27.063], [-9.486, 7.01, 27.063], [-1.639, 4.058, 29.43], [2.642, 7.157, 29.43], [1.358, 4.501, 29.43], [-3.351, 6.272, 29.43], [-4.635, 3.615, 29.43], [-0.355, 6.714, 29.43], [-6.347, 5.829, 29.43], [-2.067, 8.928, 29.43], [-8.06, 8.042, 29.43], [-9.344, 5.386, 29.43], [-5.063, 8.485, 29.43], [-11.056, 7.6, 29.43], [-6.775, 10.699, 29.43]]}, "run_times": ["search of a film's placings with PET-MAD (172 atoms): 130 s on 16 vCPUs (AMD EPYC).", "r²SCAN+rVV10 relaxation of a slab, 5 runs (52 to 172 atoms): 113 to 1,167 s each on 16 vCPUs (AMD EPYC, Intel Xeon).", "r²SCAN+rVV10 levels of a slab (172 atoms): 147 s on 16 vCPUs (AMD EPYC)."]}